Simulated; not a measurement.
{"material": "amorphous Ge₃₂Sb₁₅Se₂₈Te₂₅", "nominal_atomic_percent": {"Ge": 32.0, "Sb": 15.0, "Se": 28.0, "Te": 25.0}, "how_its_cells_were_made": "A learned potential (a NEP) cooled 6 melts of about 100 atoms (starting temperature 1200 K) at 0.7 K/ps, under 0.3 GPa, and another, PET-MAD, annealed them. VASP, in r²SCAN+rVV10 without spin, then relaxed each glass's atoms and volume at 0 K. The melts were cooled under a load, which was chosen to bring six trial glasses near their measured densities. So fast a quench leaves more disorder than a real glass has, and the composition may really crystallise or unmix.", "cell": "Number 2 of 6. One cell's values scatter about the glass's.", "atoms_in_the_cell": {"Ge": 32, "Sb": 16, "Se": 28, "Te": 25}, "structure": {"method": "A learned potential's quench, last relaxed in r²SCAN+rVV10 by our DFT code.", "cubic_cell_side_angstrom": 14.47, "positions_angstrom": {"Ge": [[12.08, 11.16, 4.04], [2.93, 3.08, 4.42], [14.1, 2.93, 3.18], [2.39, 8.52, 1.01], [5.83, 0.71, 4.64], [4.63, 0.88, 2.35], [9.72, 8.4, 1.82], [0.33, 12.96, 10.46], [7.97, 1.94, 1.81], [1.09, 11.2, 12.24], [14.02, 10.19, 8.39], [0.46, 4.29, 6.77], [1.26, 3.88, 9.94], [10.62, 8.94, 7.46], [12.43, 10.92, 0.21], [12.17, 5.74, 8.78], [14.43, 0.67, 7.03], [12.05, 8.49, 5.45], [0.03, 11.77, 3.19], [8.72, 4.57, 12.41], [8.57, 6.27, 5.49], [0.95, 1.47, 4.72], [6.81, 14.1, 6.82], [12.32, 12.0, 7.66], [10.79, 5.8, 13.0], [4.45, 11.31, 5.48], [8.2, 11.68, 9.43], [10.14, 11.89, 0.49], [1.7, 13.69, 3.65], [9.5, 5.29, 9.05], [6.46, 0.36, 10.08], [6.49, 4.59, 13.69]], "Sb": [[4.13, 2.51, 12.6], [8.09, 10.2, 0.59], [13.95, 1.88, 10.19], [6.3, 8.61, 3.08], [9.65, 13.74, 13.01], [1.59, 5.24, 0.73], [8.41, 9.06, 12.42], [12.29, 2.76, 12.38], [14.45, 5.61, 3.13], [5.69, 8.4, 7.65], [12.06, 0.54, 1.52], [5.33, 3.52, 8.13], [9.94, 5.75, 2.56], [3.67, 11.25, 9.85], [4.31, 7.93, 12.21], [3.52, 12.64, 12.54]], "Se": [[10.44, 12.64, 2.75], [2.26, 2.89, 7.97], [8.17, 1.15, 3.98], [8.71, 7.45, 7.7], [7.95, 6.07, 10.71], [9.92, 11.28, 7.43], [6.55, 11.66, 6.51], [6.22, 2.61, 10.92], [6.46, 7.04, 13.68], [1.92, 9.49, 10.68], [14.3, 9.02, 6.24], [3.59, 3.06, 2.09], [3.65, 6.57, 1.64], [10.64, 8.09, 13.44], [12.19, 14.35, 13.12], [12.65, 5.43, 11.53], [3.09, 13.67, 1.66], [1.14, 12.31, 8.32], [6.25, 0.84, 0.59], [9.8, 1.67, 0.35], [14.16, 12.44, 0.88], [3.16, 13.33, 5.55], [5.01, 10.86, 3.21], [4.88, 0.15, 8.33], [5.68, 9.54, 10.65], [5.19, 3.08, 5.31], [2.8, 4.52, 11.72], [0.85, 7.47, 13.98]], "Te": [[11.85, 5.91, 5.97], [12.26, 13.48, 9.83], [8.86, 14.3, 9.1], [7.35, 4.57, 1.84], [10.08, 11.26, 11.38], [11.86, 4.91, 0.75], [4.38, 6.19, 8.79], [0.54, 6.14, 8.79], [14.45, 1.96, 0.76], [11.63, 2.45, 3.81], [8.14, 3.78, 7.26], [2.22, 5.61, 4.89], [3.19, 9.45, 6.79], [11.73, 8.3, 9.67], [4.18, 9.94, 14.22], [2.23, 0.51, 11.45], [12.54, 2.69, 7.95], [1.35, 9.4, 3.25], [12.46, 13.77, 5.7], [8.81, 9.12, 4.29], [13.31, 9.92, 12.46], [6.37, 13.12, 11.97], [9.86, 2.71, 10.91], [5.73, 6.8, 5.21], [12.3, 9.04, 2.1]]}}, "density": {"method": "The volume that VASP's r²SCAN+rVV10 gave after the learned potential's quench.", "known_error": "It was about 4% under the measured density in 32 chalcogenide glasses and films.", "g_per_cm3": 5.3}, "thermal_conductivity": {"method": "Calculated by the harmonic theory of Allen and Feldman, in r²SCAN+rVV10 without spin, by our plane-wave PAW DFT code. That relaxed the cell's atoms again at its volume, to 0.003 eV/Å, and found its force constants by perturbation theory, at 300 eV and Γ. They were interpolated to 4×4×4 wavevectors. The long-ranged forces of the Born charges are left out in this cell, where the filled and empty levels at that k-point, which may be a defect's, lie within 0.5 eV, and the levels there are smeared by 0.05 eV. A mode's diffusivity sums its couplings to the others by the heat flux, and we gave that sum's delta function a Gaussian's standard deviation of 0.34 meV, which is four spacings of the lower half of the modes. The modes have Bose–Einstein statistics, and the structure is frozen at every temperature. Anharmonicity, the long free paths of sound waves, any electrons' heat and a film's interfaces are left out.", "known_error": "It usually reads low, and it failed its check on changes. For about 35 chalcogenide glasses and films at room temperature, it gave a median of about 0.75 of the measured value, and 0.6 to 1.15 for eight in ten. Most bulk selenides read about 0.7, as did Ge₂Sb₂Te₅, the best-measured film, while one laboratory's films and two Te-rich glasses mostly read high. It followed the changes among bulk Ge–Ga–Se glasses, but among like tellurides it did worse than assuming none. Other temperatures are unchecked, and many such glasses soften or crystallise below 600 K.", "cautions": ["Some of these results are doubtful; see the notes after them."], "at_300_k_w_per_m_k": 0.172, "along_x_y_and_z_at_300_k_w_per_m_k": [0.18, 0.179, 0.157], "by_temperature_w_per_m_k": {"100 K": 0.16, "150 K": 0.167, "200 K": 0.17, "250 K": 0.171, "300 K": 0.172, "400 K": 0.173, "500 K": 0.173, "600 K": 0.173}, "notes_on_the_results": {"cautions": ["In this cell, some interpolated modes away from Γ are imaginary, and are left out."]}}, "run_times": ["r²SCAN+rVV10 relaxation, perturbation theory and Allen–Feldman sums in our DFT code (101 atoms): 969 s on 16 vCPUs (AMD EPYC)."]}